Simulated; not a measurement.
{"what": "Modifying a surface, as before an etch: added HF, on bare Cu₂O(111)", "coverage": "1 HF molecule in the cell, which is 0.8 per nm², or 1/4 for each (1×1) cell of the unreconstructed face", "series": "The coverage changes, through 1, 3, 6, 9, 12 and 18 in the cell.", "method": "Plane-wave PAW DFT in our DFT code, with a smooth cutoff centred on 570 eV, a Γ-centred 2×2 mesh, a dipole correction, and Gaussian smearing of 0.02 eV, extrapolated to zero. Slabs and gases were relaxed in r²SCAN+rVV10. RPBE, rev-vdW-DF2 and HSE06 are single points on the r²SCAN+rVV10 structures and lattice, and of those only rev-vdW-DF2 has dispersion. The cell keeps the untreated lattice, so a modified layer can be strained. Energies have no zero-point, thermal or spin–orbit terms, and none is a barrier. Each slab's energy had a search for lower electronic states, spin-polarised ones included (a lighter one in HSE06). Each gas is the lowest of a few shapes, in each functional's own lowest spin, which needn't be the measured ground state.", "starting_surface": "Cu₆₄O₃₂, over 124.0 Å². The slab was cut from the bulk crystal, with 4 trilayers, of which the lowest 2 are held. Its back is bare and relaxed. This is the stoichiometric face, whose singly bonded Cu have sunk sideways, 1.6 Å from their sites, and move easily. A face without them may be more stable, and wasn't tried.", "search": "Basin hopping with short anneals, on the learned potentials PET-MAD-XS and PET-MAD-S (1.6), which have no spin, tried 4,303 structures, with the added atoms on the surface, in its bonds and beneath it. The lowest structures with other added elements were also tried here, first on a learned potential. The surface's own atoms could move, but none was added or lost. A structure didn't count if a molecule had come off (but for a hydride that hydrogen bonds hold), if two like added atoms had bonded, if one lay among the held atoms, or if it stood over 6 Å above the starting top. DFT calculated 17 of them and relaxed 8, with PET-MAD-S choosing the optimiser's steps. DFT ranked them without spin, apart from the few that had a search for lower states, and then tried 3 of the others again with spin. The lowest in this cell needn't be the real surface's form, nor one that it can reach.", "known_errors": "This surface's values haven't been checked against measurements. On elemental metals, r²SCAN+rVV10 overbound 14 measured adatoms by a mean 12% of their bonds (0.41 eV), and RPBE erred by 5%. Against nine measured enthalpies of reactions among main-group gases, the bare electronic energies were off by a mean 2% (0.16 eV) in r²SCAN+rVV10, 8% in RPBE, 5% in rev-vdW-DF2 and 2% in HSE06. Against four of tungsten's fluorides, which also lack spin–orbit coupling, r²SCAN+rVV10 overbound by a mean 7% (0.9 eV). Removal energies haven't been checked against measurements, and aren't etch rates. They can jump by several eV between coverages, with how well the hole heals. Of about 1,600 whose remaining atoms another calculation also reached, a fifth were over 10% lower with the rest in its lowest known form. RPBE's removal energies can be far below the others'. In one test each on Si, TiN and HfO₂, relaxing the slabs in RPBE at its own volume raised them by 1, 5 and 19% (up to 0.65 eV), which closed under a fifth of that difference. A second search, twice as hard and from another seed, ended over 0.05 eV a cell above or below the first in 3 of 78 plain overlayers, and in 33 of 76 rebuilt layers. Those 33 differed by a median 3% of the mean reaction energy (0.04 eV), and four by over 10%. On the same structures and one k-point, VASP differed from our DFT code by a mean 0.7% in both 173 reaction energies (0.01 eV) and 100 removal energies (0.03 eV). Lower structures can still have been missed. A rebuilt layer's shift of levels depends on the structure that its search ended in, which all the methods share. In 76 such layers a second search moved it by a mean 22% (0.24 eV) in r²SCAN+rVV10, and by up to 2 eV, with a change of sign. It moved 78 plain overlayers' shifts by a mean 4%, and seven of those by 0.05 to 0.5 eV. ", "doubts": ["Some of these results are doubtful; see the notes after them."], "lowest_structure_in_r²SCAN+rVV10": "Back bonds broken in the cell: 15. Added atoms that lie beneath a neighbour, other than H on N, O or a halogen: 0. Atoms other than H, N, O, S and halogens that lie over 1.2 Å from the starting places that they best match: 5 Cu (up to 6.2 Å; 1 lifted by over 1.5 Å, and at most 2.1). Still whole: 0 of the 1 HF. New bonds among the surface's own atoms: 15 Cu–Cu and 2 Cu–O. These changes count from a shifted, turned or mirrored copy of the starting surface, which is nearer to this structure.", "reaction_energies_eV (negative is downhill)": [{"reaction": "HF(g) → HF(surface, split or whole)", "mean_from_the_starting_surface": {"r²SCAN+rVV10": -1.29, "RPBE": -1.13, "rev-vdW-DF2": -1.17, "HSE06": -0.5}, "methods_on_its_sign": "they agree"}], "taking_off_an_atom": {"about": "The energy to take one atom of the surface into the gas, alone or with ligands from within 5 Å. PET-MAD-S ranked up to 12 unlike atoms that have enough within that reach, mostly with only their own and the nearest others, and DFT relaxed what the easiest of those left behind. That had no further search, so each value is an upper bound on its reaction's energy in this cell. A lone atom was taken from a modified site. Bonds and moves are net changes, since a like atom can drop into the hole. Only these products were tried.", "from_this_surface": [{"leaves_as": "CuF(g)", "its_unpaired_electrons_in_r²SCAN+rVV10": 0, "energy_eV": {"r²SCAN+rVV10": 3.77, "RPBE": 2.24, "rev-vdW-DF2": 3.1, "HSE06": 3.14}, "methods_on_the_sign": "they agree", "bonds_cut": {"Cu–O": 1, "Cu–Cu": 3, "Cu–F": 2}, "net_bonds_gained_by_the_rest": {"Cu–Cu": 1}, "its_ligands": "It had none of its 1 ligand, and took 1 from other atoms.", "atoms_tried": 11, "largest_move_of_the_rest_Å": 0.55, "doubts": ["Some of these results are doubtful; see the notes after them."], "notes_on_the_results": {"doubts": ["It has little or no gap in r²SCAN+rVV10, and the mesh was chosen for a slab with one.", "In r²SCAN+rVV10 the program warned of: unconfirmed state.", "In RPBE the program warned of: unconfirmed state.", "In rev-vdW-DF2 the program warned of: unconfirmed state."]}}]}, "the_modified_layer": {"about": "All in r²SCAN+rVV10, as means over each group. For the surface's own atoms, two numbers are the values before and after the modification. Bonds are judged by distance. A back bond joins two of the starting surface's atoms, other than H and terminal groups, and counts as broken once it's 25% longer or another atom has gone into it. ICOHP (more negative for a stronger covalent bond, and not a bond energy) and the bond order ICOBI come from our DFT code's own, still provisional projection, and compare only between bonds of the same elements. Bader's charges are left out where their basins are in doubt. Löwdin's depend on the projection, and show only trends.", "added_atoms": [{"atoms": "1 F, bonded to 2 Cu", "height_over_those_Å": 0.97, "Bader_charge_e": -0.7, "Löwdin_charge_e": -0.63, "F–Cu": {"length_Å": 1.89, "ICOHP_eV": -2.04, "ICOBI": 0.24}}, {"atoms": "1 H, bonded to 1 O", "height_over_those_Å": 0.4, "Bader_charge_e": 0.58, "Löwdin_charge_e": 0.42, "H–O": {"length_Å": 0.965, "ICOHP_eV": -9.31, "ICOBI": 0.8}}], "lowest_and_highest_added_atom_over_the_starting_top_Å": [1.09, 1.5], "mean_distance_to_the_nearest_like_added_atom_Å": {"F": 11.96, "H": 11.96}, "the_surface's_atoms": [{"atoms": "1 Cu, bonded to 1 F of the added atoms", "rise_Å": 0.57, "Bader_charge_e": [0.32, 0.65], "change_of_Löwdin_charge_e": 0.22, "size_of_the_Hirshfeld_moment_μB": [0, 0.07], "back_bonds_an_atom": {"before": 5.0, "kept": 2.0, "broken": 3.0, "new": {"Cu": 2.0}}, "kept_back_bonds": {"to": "Cu, O", "length_Å": [2.204, 2.188], "ICOHP_eV": [-1.51, -1.66], "ICOBI": [0.223, 0.226]}}, {"atoms": "1 lifted Cu, bonded to 1 F of the added atoms", "rise_Å": 2.09, "Bader_charge_e": [0.32, 0.7], "change_of_Löwdin_charge_e": 0.29, "size_of_the_Hirshfeld_moment_μB": [0, 0.23], "back_bonds_an_atom": {"before": 5.0, "kept": 0.0, "broken": 5.0, "new": {"Cu": 1.0, "O": 1.0}}}, {"atoms": "1 O, bonded to 1 H of the added atoms", "rise_Å": 1.09, "Bader_charge_e": [-1.08, -1.14], "change_of_Löwdin_charge_e": 0.13, "size_of_the_Hirshfeld_moment_μB": [0, 0.06], "back_bonds_an_atom": {"before": 3.0, "kept": 0.0, "broken": 3.0, "new": {"Cu": 2.0}}}], "broken_back_bonds_in_the_cell": 15, "the_cell's_net_and_summed_absolute_moments_μB": {"after": [0.0, 1.7]}}, "levels_eV": {"about": "The edges are the highest filled and lowest empty levels on the mesh, from the vacuum over the top face. The whole slab's are often states of its untreated back, so the upper half's take only levels with a third or more of their weight above about the starting slab's middle, and can jump by 1 eV or more as a level crosses that share. They are a thin slab's, which may be surface states, and aren't the bulk's ionisation energy or electron affinity.", "edges": {"r²SCAN+rVV10": {"before": {"whole_slab": [-5.18, -4.31], "upper_half": [-5.18, -4.31]}, "after": "little or no gap, with the Fermi level at -4.99"}, "HSE06": {"before": {"whole_slab": [-5.82, -3.77], "upper_half": [-5.82, -3.77]}, "after": {"whole_slab": [-5.61, -4.96], "upper_half": [-5.61, -4.96]}}}, "rise_of_the_vacuum_level_over_the_held_atoms'_potential": {"r²SCAN+rVV10": -0.07, "RPBE": -0.02, "rev-vdW-DF2": -0.03, "HSE06": -0.05}}, "other_structures": {"others_that_r²SCAN+rVV10_relaxed_to_within_0.01_to_0.2_eV_a_cell": 0, "some_with_other_sites_or_bonds (which needn't be the next lowest)": [{"r²SCAN+rVV10_energy_above_this_one_eV_a_cell": -0.01, "added_atoms": "1 F bonded to 2 Cu; 1 H bonded to 1 O. Broken bonds of the surface's own: 11. New ones: 14."}, {"r²SCAN+rVV10_energy_above_this_one_eV_a_cell": 0.33, "added_atoms": "1 F bonded to 2 Cu; 1 H bonded to 1 O. Broken bonds of the surface's own: 14. New ones: 18."}, {"r²SCAN+rVV10_energy_above_this_one_eV_a_cell": 0.33, "added_atoms": "1 F bonded to 2 Cu; 1 H bonded to 1 O. Broken bonds of the surface's own: 17. New ones: 21."}]}, "structure": {"about": "Relaxed in r²SCAN+rVV10, in Cartesian Å, and without its 48 deepest atoms.", "cell": [[11.965, 0.0, 0.0], [-5.982, 10.362, 0.0], [0.0, 0.0, 28.0]], "added": ["H 5.28 9.52 12.07", "F 1.08 10.31 11.67"], "others": ["O 4.78 10.24 11.67", "Cu 2.93 9.93 11.46", "O -0.10 3.95 10.50", "O -3.15 8.75 10.37", "O 5.70 3.79 10.19", "Cu 6.39 0.25 9.94", "Cu -0.01 5.64 9.92", "Cu 11.33 0.18 9.91", "Cu -1.59 8.04 9.84", "Cu -1.59 3.21 9.83", "Cu 1.20 2.94 9.77", "Cu 2.76 0.08 9.76", "Cu 7.27 8.06 9.76", "Cu 7.23 3.00 9.69", "Cu 4.25 2.87 9.68", "Cu 5.64 5.50 9.62", "O 0.12 7.43 9.53", "Cu -2.35 5.70 9.53", "Cu 1.70 8.49 9.52", "O 5.59 7.34 9.52", "O 2.70 1.90 9.50", "O 8.87 2.19 9.49", "Cu 4.04 8.46 9.48", "Cu 8.84 0.25 9.22", "O 2.76 5.65 8.22", "O 5.75 0.38 8.20", "O -0.21 0.43 8.12", "O 8.64 5.50 7.92", "Cu -0.05 7.33 7.68", "Cu 5.73 7.31 7.67", "Cu 2.75 1.98 7.66", "Cu 8.85 2.24 7.66", "Cu 4.19 4.76 7.51", "Cu 2.78 7.33 7.50", "Cu -1.72 9.85 7.50", "Cu 1.32 4.78 7.50", "Cu -0.15 2.18 7.49", "Cu -4.69 9.88 7.48", "Cu 5.67 2.10 7.48", "Cu 1.24 9.90 7.40", "Cu 7.10 4.65 7.40", "Cu -3.27 7.27 7.37", "Cu 4.31 9.89 7.35", "Cu -1.75 4.67 7.31", "O -0.15 3.89 6.75", "O -3.21 9.01 6.75", "O 5.59 3.80 6.71", "O 2.75 9.04 6.70"]}, "second_code": {"method": "r²SCAN+rVV10 single points on the same structures, in our DFT code and in VASP (600 eV), in eV. Both use one k-point, so they compare the codes and aren't converged values.", "HF(g) → HF(surface, split or whole)": {"our DFT code": -1.27, "VASP": -1.27}, "taking off CuF(g)": {"our DFT code": 3.78, "VASP": 3.78}}, "notes_on_the_results": {"doubts": ["It has little or no gap in r²SCAN+rVV10, and the mesh was chosen for a slab with one.", "In RPBE the program warned of: uncompensated moments.", "In rev-vdW-DF2 the program warned of: uncompensated moments."]}, "run_times": ["r²SCAN+rVV10 relaxation of the starting surface in our DFT code, with other functionals' single points (96 atoms): 4,288 s on 16 vCPUs (Intel Xeon).", "r²SCAN+rVV10 relaxations of a gas in our DFT code, with other functionals' single points, 2 runs (2 atoms): 533 to 1,851 s each on 8 vCPUs (AMD EPYC, Intel Xeon).", "r²SCAN+rVV10 relaxations with the treatment undone, in our DFT code (96 atoms): 680 s on 16 vCPUs (AMD EPYC 9755).", "HSE06 single points in our DFT code, from r²SCAN+rVV10's states (96 atoms): 1,711 s on 32 vCPUs (AMD EPYC).", "basin hopping on the learned potentials PET-MAD-XS and PET-MAD-S (1.6), 2 runs (98 atoms): 914 to 1,180 s each on 16 vCPUs (AMD EPYC).", "r²SCAN+rVV10 relaxations of a coverage's candidates in our DFT code, with other functionals' single points, 3 runs (98 atoms): 3,640 to 23,845 s each on 16 vCPUs (AMD EPYC, AMD EPYC 9755, Intel Xeon).", "relaxations with a learned potential, and not DFT (98 atoms): 1 s on one shared H100.", "r²SCAN+rVV10 relaxations of the surfaces that products leave behind, in our DFT code, with other functionals' single points (96 atoms): 29,004 s on 16 vCPUs (Intel Xeon).", "HSE06 single points in our DFT code, from r²SCAN+rVV10's states (96 atoms): 209 s on one H100.", "single point with r²SCAN+rVV10 in our DFT code, 3 runs (96 to 98 atoms): 186 to 635 s each on 16 vCPUs (AMD EPYC, AMD EPYC 9755, Intel Xeon 6975P-C)."]}